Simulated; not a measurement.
{"formula": "LaInS3", "space_group": "Pnma", "property": "point defect", "of": {"defect": "La on In's site"}, "method": {"name": "DD-RSH-CAM supercell at one k-point, with the atoms held where r²SCAN left them after a search in PBEsol, and corrected for its size", "program": "VASP 6.6.1, with our DFT code for the band gap and the permittivities, and pydefect 0.10.1 for the correction"}, "notes": ["Charges from +2 to −2 were calculated, in a supercell of 80 atoms whose images lie 11.4 Å apart. There, at one mean-value k-point, away from Γ, VASP relaxed 16 defect structures with PBEsol, and then, with r²SCAN, the best at each charge that the defect held. A relaxation stops, often at its first step in the second functional, once it is predicted to gain under 4 meV more in the first or 8 meV in the second, and that gain is counted. One that runs out of steps may have up to 50 meV left. The size correction (after Kumagai and Oba) uses a static permittivity of 24 to 25 by axis.", "VASP then ran DD-RSH-CAM on four of the defect's structures and on the perfect cell, with the atoms held. Those are the states that were stable in r²SCAN or might become so, with any other spin that lay lowest in PBEsol but that neither of the two could hold, and the hybrid hasn't tested any other charge. The valence-band top is the perfect cell's highest level, moved by r²SCAN's step from its k-point to the true top, and the gap of 2.0 eV is DD-RSH-CAM's by our DFT code. DD-RSH-CAM's share of exact exchange falls from 100% at short range to 12% at long range, which is the inverse of the crystal's electronic permittivity, and is half way between at 0.4 Å.", "An electron that might trap itself beside it wasn't sought. This La has no valence electron left to give once the defect's charge is 0, so at +2 the further holes are on the host's atoms. Only the nearest neighbours are listed, so longer bonds may be left out.", "The remaining notes are on the crystal's structure and ground state.", "The gap in r²SCAN is typically 20 to 30% too narrow, by our tests."], "caution": "Some of these results are doubtful; see the notes after them.", "values": {"host_band_gap_eV": 1.96, "stable_charges": [2, 1, 0], "transition_levels": [{"charges": "+2/+1", "above_valence_band_eV": 0.29, "below_conduction_band_eV": 1.67}, {"charges": "+1/0", "above_valence_band_eV": 0.33, "below_conduction_band_eV": 1.63}]}, "structure": {"cell": {"a": 8.061, "b": 4.034, "c": 13.656}, "sites": [["La", "4c", 0.0942, 0.25, 0.1692], ["In", "4c", 0.3387, 0.25, 0.9414], ["S", "4c", 0.1824, 0.25, 0.783], ["S", "4c", 0.3491, 0.25, 0.5118], ["S", "4c", 0.4756, 0.25, 0.1151]], "relaxed_in": "r²SCAN", "starting_structure": "a calculated one from the Open Quantum Materials Database"}, "ground_state": {"method": "r²SCAN", "program": "our DFT code", "energy_above_hull_meV_per_atom": 20, "magnetic_order": "none"}, "notes_on_the_results": {"notes": ["As the Fermi level rises through the gap, the defect's charge goes from +2 to +1, then 0. (+2/+1) lies 0.29 eV above the valence-band top and 1.67 eV below the conduction-band bottom. (+1/0) lies 0.33 eV above the valence-band top and 1.63 eV below the conduction-band bottom. No negative state was found to be stable in the gap.", "Counting from the valence-band top, the study from r²SCAN's energies, in HSE06's gap of 1.8 eV, has (+2/+1) unsettled at 0.03 eV; (+1/0) at 0.26 eV. That puts (+1/0) 1.53 eV below HSE06's conduction-band bottom. That study's energy at a charge of +1 isn't plain r²SCAN's, whose self-interaction tends to spread a carrier. The trapped hole's energy is taken from its orbital, as calculated in the same structure without that carrier.", "At a charge of 0, it has 6 S at 2.76 to 2.96 Å, where In had 6 S at 2.50 to 2.70 Å, and lies 0.4 Å off the site. At a charge of +1, with one unpaired electron and 80% of the atoms' spin on two S, it has 6 S at 2.75 to 3.18 Å, where In had 6 S at 2.50 to 2.70 Å, and lies 0.5 Å off the site. At a charge of +2, it has 6 S at 2.75 to 2.92 Å, where In had 6 S at 2.50 to 2.70 Å, and one S atom has moved 0.8 Å towards the defect's site, and two S have formed a bond of 2.06 Å.", "Where La has a partly filled d or f shell, its levels are less sure, since its structures and spins come from semilocal functionals, and a hybrid too can misplace such a shell. Much of the conduction-band bottom lies on La, whose 4f levels r²SCAN misplaces, so the defect's levels are less sure than usual. That near the valence-band top, and at so high a charge, (+2/+1) may not lie in the gap at all, given the error of the correction for the cell's size.", "The charge +1 is stable by only 0.02 eV, which is within this method's error, so it may not be stable at all."], "on_the_method": {"known_error": "This sort of defect wasn't checked systematically, but donors' levels deeper than 0.1 eV were 0.4 eV from measured ones on average, and anion vacancies' 0.2 eV."}}, "run_times": {"this_property": ["Our DFT code, r²SCAN DFPT permittivity and Born charges with their ground state (20 atoms, 36 k-points, further k-points of its own for the field's response): 46 s on 16 vCPUs (AMD EPYC).", "Our DFT code, RPA@r²SCAN dielectric matrix at one q-point with its ground state (20 atoms, 2 k-points, 1,852 empty bands, 150 eV screening cutoff): 69 s on 16 vCPUs (AMD EPYC).", "Our DFT code, DD-RSH-CAM single point (20 atoms, 32 k-points): 1.9 min on 32 vCPUs (AMD EPYC).", "Our DFT code, DD-RSH-CAM's screened stand-in single point with band energies (20 atoms, 32 k-points, bands at 2 k-points): 3.1 min on 32 vCPUs (Intel Xeon).", "Our DFT code, r²SCAN single point (20 atoms, 24 k-points): 8 s on 4 vCPUs (AMD EPYC 9R45).", "Our DFT code, HSE06 single point with band energies (20 atoms, 32 k-points, bands at 2 k-points): 3.7 min on 32 vCPUs (Intel Xeon).", "Our DFT code, r²SCAN single point with band energies (20 atoms, 48 k-points, bands at 4 k-points): 32 s on 4 vCPUs (Intel Xeon Platinum 8488C).", "Our DFT code, r²SCAN DFPT Γ-point phonons, permittivity and Born charges with their ground state (20 atoms, 36 k-points, further k-points of its own for the field's response): 98 s on 16 vCPUs (AMD EPYC).", "pydefect, finite-size charge corrections, 24 runs: 2 to 5 s each on 4 vCPUs, summing to 67 s.", "Its runs, timed or not, include those on the perfect crystal, and the semilocal search for the defect's structures."]}}